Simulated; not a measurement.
{"formula": "Sc2Mo4Al3C3", "space_group": "C2/c", "property": "Bader charges", "method": {"name": "r²SCAN, with Bader's analysis of the density", "program": "our DFT code", "known_error": "In our tests on over 100 crystals, our DFT code's and VASP's mean charges of an element differed by 0.01 e in the median, and by about 0.3 e at most, in perchlorates, where our DFT code's match a calculation with all the electrons."}, "notes": ["A Bader charge is not an oxidation state: in a salt it's usually smaller, and in an alloy it also counts how the atoms share the space.", "Our own script averages the atoms' charges, and gives any maximum of the density on a bond between two like atoms of a non-metal or metalloid to those atoms.", "Electrons between the atoms, as in an electride, count as an atom's unless the density has a maximum there."], "values": {"mean_charges_e": {"Sc": 1.59, "Mo": 0.34, "Al": 0.07, "C": -1.59}, "mean_basin_volumes_Å3": {"Sc": 10.9, "Mo": 16.5, "Al": 16.6, "C": 10.8}}, "structure": {"cell": {"a": 9.322, "b": 5.398, "c": 13.916, "beta": 103.6}, "sites": [["Sc", "8f", 0.0414, 0.0809, 0.8893], ["Mo", "8f", 0.1103, 0.4054, 0.0789], ["Mo", "8f", 0.2281, 0.422, 0.4213], ["Al", "4e", 0, 0.4262, 0.25], ["Al", "8f", 0.2436, 0.1557, 0.2515], ["C", "4c", 0.25, 0.25, 0], ["C", "8f", 0.0842, 0.2524, 0.4999]], "relaxed_in": "r²SCAN", "starting_structure": "a calculated one from the Open Quantum Materials Database"}, "ground_state": {"method": "r²SCAN", "program": "our DFT code", "energy_above_hull_meV_per_atom": 0, "magnetic_order": "none"}, "run_times": {"this_property": ["Our DFT code, r²SCAN single point with Bader charges (24 atoms, 300 k-points): 35 s on 16 vCPUs (AMD EPYC)."]}}